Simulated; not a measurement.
{"material": "Cu on AlGaN₂(0001)", "family": "contacts to nitride semiconductors", "design": {"semiconductor": "AlGaN2", "face": "(0001)", "contact": "Cu"}, "name": "Cu on AlGaN₂(0001)", "semiconductor": "AlGaN2", "semiconductor_face": "(0001)", "contact": "Cu", "contact_structure": "fcc", "contact_space_group": "Fm-3m", "spin": "none, so any magnetic order is left out", "terminating_element": null, "segregated_element": null, "method": "Periodic cells of alternating semiconductor and contact, each with two interfaces and its own orientation of the contact, which takes the strain. The learned potential PET-MAD chose each cell's endings and arrangement. Our DFT code then relaxed all but the semiconductor's middle in r²SCAN (PAW, 480 eV). A barrier joins r²SCAN's Fermi level to the bulk's HSE06 band edges through the electrostatic potential in that middle, with spin–orbit coupling in the valence edge. It is the named face's, and the interface energy is the mean of that face's and the opposite one's. The interface energy is against the bulk semiconductor and the strained contact, whose strain energy is the learned potential's, at the chemical potentials given, and against the pure element for any added atoms. A relaxation has settled once its forces are under 0.12 eV/Å and the next step promises under 0.03 eV, or once they are under 0.35 eV/Å and two steps have gained under 0.03 eV.", "check_against_measurements": {"summary": "This method failed its comparison with measurements on such contacts. Against published electron barriers of 13 contacts on GaN and AlN, it was 1.16 eV off (root mean square), though studies of n-type and p-type layers differ by more than that among themselves. Within one study, the difference between two contacts was 1.00 eV off, which is worse than the 0.42 eV of predicting none. AlGaN₂, BN, most compounds and interface energies are unchecked. That comparison came before the search was made to favour stoichiometric faces, and a rerun of most of its cases was still worse than predicting none. The calculated gaps of GaN and AlN are 3.15 and 5.61 eV, against a measured 3.43 (Liu et al., MRS Proceedings) and 6.02 (Physical Review B 82, 075208, 2010). So these values are this method's, and aren't known to be a real contact's.", "properties": {}}, "notes": ["on this polar face the barrier is rough, as the potential's slope in the semiconductor's middle is followed in a straight line to the face", "every interface is clean and at 0 K; the search lets the outer 3 to 4 Å of each crystal mix, which for a reactive metal can take up most or all of the contact, as that may be only 11 Å thick", "the search is short and can miss the lowest arrangement, and the barriers have no image lowering or band bending", "the k-mesh is shifted to leave out the zone's centre, so states at a band's very edge aren't sampled; a negative barrier means that the Fermi level lies in the band, and its size is rough", "VASP supplied the band edges' small steps from the k-mesh to the true extrema, and the spin–orbit shift", "AlGaN₂ is an ordered crystal, which stands for the alloy with equal parts", "the search could add or remove outer atoms, so the element that meets the contact needn't be the one that usually ends this face"], "caution": "Some of these results are doubtful; see the notes after them.", "electron_barrier_eV": 1.26, "hole_barrier_eV": 2.92, "hse06_band_gap_eV": 4.18, "interface_energy_J_per_m2": 1.7, "values_are": "means over the cells", "cells_without_a_result": 0, "barrier_standard_error_eV": 0.16, "barrier_standard_error_is": "from the 0.27 eV by which such a contact's cells usually scatter", "chemical_potentials_against_the_elements_eV": {"Al": -1.51, "Ga": -1.51, "N": -0.76, "Cu": 0.0}, "cells": [{"contact_face": "(110)", "contact_strains_percent": [0.0, -5.3], "area_angstrom2": 68.5, "formula": "Al33Cu80Ga26N60", "electron_barrier_eV": 1.19, "hole_barrier_eV": 2.99, "interface_energy_J_per_m2": 2.24, "rough_electron_barrier_at_the_opposite_face_eV": 2.95, "k_mesh": [4, 4, 1], "largest_force_eV_per_angstrom": 0.09, "relaxation_settled": true, "thickest_mixed_layer_angstrom": 0.2, "contact_atoms": 80, "contact_atoms_over_3.6_angstrom_from_the_semiconductors": 48, "structure_from_the_learned_potential": {"lattice_angstrom": [[-1.573, 8.172, 0.0], [-7.864, -2.724, 0.0], [-3.481, -0.515, 32.678]], "species": ["Cu", "Cu", "Cu", "Cu", "Cu", "Cu", "Cu", "Cu", "Cu", "Cu", "Cu", "Cu", "Cu", "Cu", "Cu", "Cu", "Cu", "Cu", "Cu", "Cu", "Ga", "Cu", "Cu", "Cu", "Ga", "Cu", "N", "N", "N", "N", "N", "N", "N", "N", "Al", "Al", "Al", "Al", "Al", "Al", "Al", "Al", "N", "N", "N", "N", "N", "N", "N", "N", "Ga", "Ga", "Ga", "Ga", "Ga", "Ga", "Ga", "Ga", "N", "N", "N", "N", "N", "N", "N", "N", "Al", "Al", "Al", "Al", "Al", "Al", "Al", "Al", "N", "N", "N", "N", "N", "N", "N", "N", "Ga", "Ga", "Ga", "Ga", "Ga", "Ga", "Ga", "Ga", "N", "N", "N", "N", "N", "N", "N", "N", "Al", "Al", "Al", "Al", "Al", "Al", "Al", "Al", "N", "N", "N", "N", "N", "N", "N", "N", "Ga", "Ga", "Ga", "Ga", "Ga", "Ga", "Ga", "Ga", "Al", "Al", "N", "Al", "N", "N", "N", "Al", "N", "N", "N", "N", "Al", "Al", "Al", "Al", "Al", "N", "Cu", "N", "N", "N", "Cu", "Cu", "Cu", "Cu", "Cu", "Cu", "Cu", "Cu", "Cu", "Cu", "Cu", "Cu", "Cu", "Cu", "Cu", "Cu", "Cu", "Cu", "Cu", "Cu", "Cu", "Cu", "Cu", "Cu", "Cu", "Cu", "Cu", "Cu", "Cu", "Cu", "Cu", "Cu", "Cu", "Cu", "Cu", "Cu", "Cu", "Cu", "Cu", "Cu", "Cu", "Cu", "Cu", "Cu", "Cu", "Cu", "Cu", "Cu", "Cu", "Cu", "Cu", "Cu", "Cu", "Cu", "Cu"], "cartesian_positions_angstrom": [[-1.091, 3.205, -13.231], [-4.526, 4.303, -13.041], [-5.074, 1.816, -13.02], [-5.524, -0.589, -13.003], [-8.327, 2.798, -12.967], [-7.69, 5.155, -12.935], [-1.538, 0.826, -12.746], [-3.848, 6.676, -12.786], [-2.546, 4.844, -11.776], [-7.006, 0.939, -11.773], [-6.353, 3.465, -11.628], [-3.683, 0.245, -11.553], [-1.738, 7.14, -11.551], [-5.82, 5.927, -11.566], [-7.191, -1.481, -11.406], [-3.861, 2.853, -11.265], [-1.416, 2.61, -11.036], [-8.341, 2.466, -10.441], [-7.608, 4.844, -9.953], [-3.688, 7.117, -9.942], [-5.025, -0.854, -9.77], [-5.805, 1.84, -9.834], [-4.932, 4.509, -9.801], [-7.478, -0.008, -9.522], [-2.976, 1.44, -9.623], [-2.47, 4.137, -9.51], [-7.864, 4.553, -7.988], [-3.184, 7.268, -7.974], [-4.736, -0.906, -7.854], [-7.845, -0.867, -7.82], [-6.259, 1.801, -7.89], [-1.591, 4.536, -7.84], [-4.707, 4.534, -7.864], [-3.118, 1.772, -7.781], [-0.012, 0.004, -7.453], [-7.86, 2.741, -7.414], [-6.307, 5.415, -7.345], [-3.156, 5.485, -7.331], [-4.718, 2.731, -7.309], [-1.534, 2.735, -7.258], [-6.286, 0.017, -7.232], [-3.128, -0.062, -7.257], [-6.283, 0.007, -5.368], [-7.861, 2.728, -5.474], [-3.147, -0.016, -5.39], [-4.715, 2.726, -5.417], [-6.298, 5.445, -5.439], [-0.006, -0.006, -5.488], [-1.575, 2.724, -5.383], [-3.149, 5.461, -5.425], [-7.864, -0.928, -4.768], [-1.568, 4.554, -4.775], [-4.719, -0.924, -4.744], [-6.3, 1.835, -4.76], [-7.878, 4.538, -4.79], [-3.126, 7.267, -4.761], [-3.15, 1.813, -4.752], [-4.718, 4.547, -4.769], [-7.864, -0.908, -2.798], [-1.573, 4.54, -2.798], [-4.718, -0.908, -2.798], [-6.291, 1.816, -2.798], [-7.864, 4.54, -2.798], [-3.145, 7.264, -2.798], [-3.145, 1.816, -2.798], [-4.718, 4.54, -2.798], [-6.291, 0.0, -2.226], [-7.864, 2.724, -2.226], [-3.145, 0.0, -2.226], [-4.718, 2.724, -2.226], [-6.291, 5.448, -2.226], [0.0, 0.0, -2.226], [-1.573, 2.724, -2.226], [-3.145, 5.448, -2.226], [-6.291, 0.0, -0.334], [-7.864, 2.724, -0.334], [-3.145, 0.0, -0.334], [-4.718, 2.724, -0.334], [-6.291, 5.448, -0.334], [0.0, 0.0, -0.334], [-1.573, 2.724, -0.334], [-3.145, 5.448, -0.334], [-7.864, -0.908, 0.334], [-1.573, 4.54, 0.334], [-4.718, -0.908, 0.334], [-6.291, 1.816, 0.334], [-7.864, 4.54, 0.334], [-3.145, 7.264, 0.334], [-3.145, 1.816, 0.334], [-4.718, 4.54, 0.334], [-7.864, -0.908, 2.3], [-1.573, 4.54, 2.3], [-4.718, -0.908, 2.3], [-6.291, 1.816, 2.3], [-7.864, 4.54, 2.3], [-3.145, 7.264, 2.3], [-3.145, 1.816, 2.3], [-4.718, 4.54, 2.3], [-6.291, 0.0, 2.872], [-7.864, 2.724, 2.872], [-3.145, 0.0, 2.872], [-4.718, 2.724, 2.872], [-6.291, 5.448, 2.872], [0.0, 0.0, 2.872], [-1.573, 2.724, 2.872], [-3.145, 5.448, 2.872], [-6.286, 0.022, 4.771], [-7.871, 2.707, 4.782], [-3.153, 0.007, 4.771], [-4.73, 2.731, 4.792], [-6.279, 5.448, 4.779], [0.008, -0.008, 4.781], [-1.585, 2.733, 4.769], [-3.141, 5.433, 4.79], [-7.867, -0.889, 5.36], [-1.569, 4.53, 5.467], [-4.727, -0.905, 5.4], [-6.297, 1.832, 5.458], [-7.838, 4.517, 5.401], [-3.159, 7.256, 5.372], [-3.151, 1.826, 5.429], [-4.717, 4.539, 5.457], [-9.396, 5.442, 7.738], [-3.177, -0.005, 7.925], [-7.847, -0.904, 7.318], [-6.313, 0.006, 7.896], [-4.748, -0.883, 7.381], [-3.145, 1.809, 7.395], [-4.715, 4.555, 7.465], [-3.139, 5.454, 7.979], [-1.578, 4.503, 7.476], [-6.308, 1.831, 7.478], [-7.825, 4.5, 7.38], [-3.157, 7.264, 7.372], [-1.55, 2.654, 8.027], [-6.305, 5.491, 8.014], [-4.696, 2.714, 8.048], [-7.9, 2.718, 8.123], [-1.196, 0.299, 10.081], [-1.364, 2.167, 9.844], [-8.359, 5.089, 9.916], [-6.432, 5.739, 9.87], [-4.576, 2.591, 9.925], [-8.093, 2.828, 10.017], [-5.535, 4.192, 10.384], [-6.396, 1.784, 10.448], [-7.229, -0.536, 10.526], [-3.524, 0.976, 10.358], [-2.751, 3.509, 10.52], [-4.803, 6.772, 10.244], [-2.127, 5.972, 10.461], [-8.52, 1.394, 11.68], [-7.106, 6.09, 11.73], [-7.763, 3.674, 11.852], [-5.176, 0.246, 11.938], [-1.354, 1.794, 12.008], [-3.926, 5.127, 11.97], [-3.452, 7.512, 12.104], [-4.54, 2.653, 12.015], [-9.196, 5.444, 13.044], [-7.124, -0.368, 13.15], [-1.953, 5.796, 13.181], [-2.588, 3.451, 13.244], [-5.369, 6.797, 13.307], [-3.227, 1.009, 13.3], [-6.541, 1.992, 13.201], [-5.913, 4.411, 13.224], [-7.342, 6.123, 14.459], [-1.184, 1.661, 14.491], [-3.338, 7.476, 14.558], [-5.177, 0.336, 14.552], [-8.472, 1.327, 14.46], [-4.575, 2.726, 14.501], [-7.895, 3.736, 14.448], [-3.962, 5.115, 14.53], [-7.094, -0.362, 15.833], [-2.575, 3.376, 15.788], [-3.169, 1.004, 15.856], [-6.544, 2.035, 15.802], [-1.983, 5.75, 15.79], [-5.963, 4.441, 15.799], [-9.249, 5.42, 15.81], [-5.363, 6.816, 15.851], [-8.465, 1.322, 17.082], [-3.992, 5.086, 17.105], [-4.586, 2.713, 17.027], [-7.909, 3.727, 17.078], [-3.373, 7.456, 17.137], [-7.31, 6.136, 17.135], [-1.173, 1.664, 17.102], [-5.134, 0.35, 17.193], [-2.018, 5.731, 18.356], [-5.354, 6.779, 18.492], [-5.985, 4.436, 18.392], [-9.257, 5.439, 18.404], [-3.132, 0.956, 18.479], [-7.037, -0.347, 18.506], [-2.574, 3.341, 18.317], [-6.582, 2.035, 18.452]]}, "structure_relaxed_in_r2scan": {"lattice_angstrom": [[-1.573, 8.172, 0.0], [-7.864, -2.724, 0.0], [-3.502, -0.494, 32.723]], "species": ["Cu", "Cu", "Cu", "Cu", "Cu", "Cu", "Cu", "Cu", "Cu", "Cu", "Cu", "Cu", "Cu", "Cu", "Cu", "Cu", "Cu", "Cu", "Cu", "Cu", "Ga", "Cu", "Cu", "Cu", "Ga", "Cu", "N", "N", "N", "N", "N", "N", "N", "N", "Al", "Al", "Al", "Al", "Al", "Al", "Al", "Al", "N", "N", "N", "N", "N", "N", "N", "N", "Ga", "Ga", "Ga", "Ga", "Ga", "Ga", "Ga", "Ga", "N", "N", "N", "N", "N", "N", "N", "N", "Al", "Al", "Al", "Al", "Al", "Al", "Al", "Al", "N", "N", "N", "N", "N", "N", "N", "N", "Ga", "Ga", "Ga", "Ga", "Ga", "Ga", "Ga", "Ga", "N", "N", "N", "N", "N", "N", "N", "N", "Al", "Al", "Al", "Al", "Al", "Al", "Al", "Al", "N", "N", "N", "N", "N", "N", "N", "N", "Ga", "Ga", "Ga", "Ga", "Ga", "Ga", "Ga", "Ga", "Al", "Al", "N", "Al", "N", "N", "N", "Al", "N", "N", "N", "N", "Al", "Al", "Al", "Al", "Al", "N", "Cu", "N", "N", "N", "Cu", "Cu", "Cu", "Cu", "Cu", "Cu", "Cu", "Cu", "Cu", "Cu", "Cu", "Cu", "Cu", "Cu", "Cu", "Cu", "Cu", "Cu", "Cu", "Cu", "Cu", "Cu", "Cu", "Cu", "Cu", "Cu", "Cu", "Cu", "Cu", "Cu", "Cu", "Cu", "Cu", "Cu", "Cu", "Cu", "Cu", "Cu", "Cu", "Cu", "Cu", "Cu", "Cu", "Cu", "Cu", "Cu", "Cu", "Cu", "Cu", "Cu", "Cu", "Cu", "Cu", "Cu", "Cu"], "cartesian_positions_angstrom": [[-1.065, 3.189, -13.247], [-4.521, 4.294, -13.059], [-5.058, 1.807, -13.048], [-5.507, -0.598, -13.035], [-8.314, 2.784, -13.0], [-7.668, 5.144, -12.959], [-1.516, 0.808, -12.804], [-3.837, 6.665, -12.815], [-2.547, 4.839, -11.79], [-6.985, 0.924, -11.785], [-6.336, 3.457, -11.64], [-3.658, 0.235, -11.566], [-1.723, 7.128, -11.59], [-5.812, 5.928, -11.565], [-7.181, -1.486, -11.448], [-3.859, 2.846, -11.277], [-1.429, 2.572, -11.071], [-8.326, 2.459, -10.504], [-7.613, 4.81, -9.939], [-3.646, 7.11, -9.933], [-5.027, -0.837, -9.763], [-5.868, 1.863, -9.804], [-4.892, 4.501, -9.794], [-7.514, -0.05, -9.537], [-3.01, 1.44, -9.618], [-2.394, 4.122, -9.525], [-7.864, 4.558, -7.98], [-3.184, 7.27, -7.964], [-4.741, -0.902, -7.843], [-7.846, -0.863, -7.811], [-6.261, 1.807, -7.869], [-1.596, 4.534, -7.827], [-4.713, 4.541, -7.858], [-3.119, 1.772, -7.771], [-0.012, 0.008, -7.445], [-7.865, 2.743, -7.411], [-6.31, 5.422, -7.344], [-3.157, 5.486, -7.33], [-4.719, 2.737, -7.305], [-1.538, 2.731, -7.252], [-6.288, 0.02, -7.229], [-3.132, -0.06, -7.255], [-6.283, 0.008, -5.363], [-7.862, 2.73, -5.468], [-3.148, -0.016, -5.385], [-4.714, 2.727, -5.41], [-6.298, 5.446, -5.435], [-0.006, -0.004, -5.48], [-1.576, 2.724, -5.375], [-3.15, 5.461, -5.422], [-7.863, -0.927, -4.768], [-1.569, 4.555, -4.777], [-4.72, -0.924, -4.746], [-6.3, 1.836, -4.762], [-7.878, 4.538, -4.791], [-3.127, 7.266, -4.762], [-3.151, 1.813, -4.753], [-4.719, 4.548, -4.771], [-7.864, -0.908, -2.798], [-1.573, 4.54, -2.798], [-4.718, -0.908, -2.798], [-6.291, 1.816, -2.798], [-7.864, 4.54, -2.798], [-3.145, 7.264, -2.798], [-3.145, 1.816, -2.798], [-4.718, 4.54, -2.798], [-6.291, 0.0, -2.226], [-7.864, 2.724, -2.226], [-3.145, 0.0, -2.226], [-4.718, 2.724, -2.226], [-6.291, 5.448, -2.226], [0.0, 0.0, -2.226], [-1.573, 2.724, -2.226], [-3.145, 5.448, -2.226], [-6.291, 0.0, -0.334], [-7.864, 2.724, -0.334], [-3.145, 0.0, -0.334], [-4.718, 2.724, -0.334], [-6.291, 5.448, -0.334], [0.0, 0.0, -0.334], [-1.573, 2.724, -0.334], [-3.145, 5.448, -0.334], [-7.864, -0.908, 0.334], [-1.573, 4.54, 0.334], [-4.718, -0.908, 0.334], [-6.291, 1.816, 0.334], [-7.864, 4.54, 0.334], [-3.145, 7.264, 0.334], [-3.145, 1.816, 0.334], [-4.718, 4.54, 0.334], [-7.864, -0.908, 2.3], [-1.573, 4.54, 2.3], [-4.718, -0.908, 2.3], [-6.291, 1.816, 2.3], [-7.864, 4.54, 2.3], [-3.145, 7.264, 2.3], [-3.145, 1.816, 2.3], [-4.718, 4.54, 2.3], [-6.291, 0.0, 2.872], [-7.864, 2.724, 2.872], [-3.145, 0.0, 2.872], [-4.718, 2.724, 2.872], [-6.291, 5.448, 2.872], [0.0, 0.0, 2.872], [-1.573, 2.724, 2.872], [-3.145, 5.448, 2.872], [-6.284, 0.021, 4.763], [-7.866, 2.704, 4.776], [-3.149, 0.004, 4.765], [-4.725, 2.729, 4.789], [-6.277, 5.447, 4.777], [0.011, -0.011, 4.774], [-1.579, 2.729, 4.763], [-3.138, 5.43, 4.781], [-7.861, -0.894, 5.365], [-1.567, 4.527, 5.468], [-4.725, -0.902, 5.404], [-6.294, 1.827, 5.461], [-7.838, 4.512, 5.407], [-3.156, 7.252, 5.382], [-3.144, 1.822, 5.43], [-4.71, 4.54, 5.462], [-9.399, 5.434, 7.76], [-3.17, -0.006, 7.939], [-7.838, -0.912, 7.309], [-6.313, -0.0, 7.917], [-4.744, -0.884, 7.372], [-3.132, 1.811, 7.385], [-4.709, 4.552, 7.454], [-3.127, 5.443, 8.014], [-1.57, 4.499, 7.457], [-6.301, 1.826, 7.468], [-7.827, 4.496, 7.374], [-3.153, 7.252, 7.358], [-1.533, 2.658, 8.027], [-6.302, 5.481, 7.997], [-4.688, 2.716, 8.031], [-7.898, 2.714, 8.121], [-1.241, 0.316, 10.072], [-1.287, 2.209, 9.85], [-8.39, 5.115, 9.976], [-6.451, 5.728, 9.837], [-4.58, 2.614, 9.901], [-8.113, 2.799, 10.008], [-5.6, 4.179, 10.47], [-6.392, 1.774, 10.47], [-7.202, -0.545, 10.553], [-3.596, 0.968, 10.37], [-2.771, 3.492, 10.492], [-4.829, 6.78, 10.269], [-2.143, 5.959, 10.452], [-8.539, 1.396, 11.662], [-7.029, 6.076, 11.715], [-7.758, 3.657, 11.826], [-5.18, 0.238, 11.989], [-1.403, 1.818, 11.966], [-3.935, 5.133, 11.969], [-3.451, 7.52, 12.109], [-4.535, 2.646, 12.014], [-9.178, 5.456, 12.97], [-7.156, -0.354, 13.145], [-1.95, 5.802, 13.169], [-2.592, 3.455, 13.254], [-5.358, 6.797, 13.332], [-3.228, 1.01, 13.314], [-6.552, 2.0, 13.2], [-5.914, 4.403, 13.227], [-7.355, 6.135, 14.458], [-1.182, 1.662, 14.494], [-3.32, 7.476, 14.563], [-5.187, 0.343, 14.57], [-8.48, 1.335, 14.472], [-4.579, 2.722, 14.516], [-7.907, 3.749, 14.451], [-3.96, 5.113, 14.541], [-7.101, -0.358, 15.848], [-2.579, 3.375, 15.803], [-3.166, 1.007, 15.864], [-6.554, 2.048, 15.817], [-1.982, 5.751, 15.802], [-5.972, 4.451, 15.814], [-9.246, 5.422, 15.827], [-5.358, 6.824, 15.86], [-8.473, 1.322, 17.096], [-3.997, 5.09, 17.116], [-4.592, 2.724, 17.048], [-7.914, 3.73, 17.095], [-3.369, 7.457, 17.144], [-7.31, 6.146, 17.143], [-1.173, 1.67, 17.11], [-5.141, 0.361, 17.197], [-2.021, 5.738, 18.366], [-5.354, 6.785, 18.495], [-5.994, 4.443, 18.417], [-9.261, 5.449, 18.418], [-3.128, 0.964, 18.479], [-7.04, -0.336, 18.529], [-2.576, 3.345, 18.342], [-6.584, 2.045, 18.47]]}}, {"contact_face": "(111)", "contact_strains_percent": [-5.0, -5.0], "area_angstrom2": 60.0, "formula": "Al29Cu84Ga24N51", "electron_barrier_eV": 1.21, "hole_barrier_eV": 2.98, "interface_energy_J_per_m2": 1.74, "rough_electron_barrier_at_the_opposite_face_eV": 2.47, "k_mesh": [4, 4, 1], "largest_force_eV_per_angstrom": 0.087, "relaxation_settled": true, "thickest_mixed_layer_angstrom": 0.3, "contact_atoms": 84, "contact_atoms_over_3.6_angstrom_from_the_semiconductors": 59, "structure_from_the_learned_potential": {"lattice_angstrom": [[-1.573, 8.172, 0.0], [-6.291, -5.448, 0.0], [3.092, -0.986, 35.25]], "species": ["Cu", "Cu", "Cu", "Cu", "Cu", "Cu", "Cu", "Cu", "Cu", "Cu", "Cu", "Cu", "Cu", "Cu", "Cu", "Cu", "Cu", "Cu", "Cu", "Cu", "Cu", "Ga", "Cu", "Al", "Ga", "Ga", "Cu", "Cu", "N", "N", "N", "N", "N", "N", "N", "Al", "Al", "Al", "Al", "Al", "Al", "Al", "N", "N", "N", "N", "N", "N", "N", "Ga", "Ga", "Ga", "Ga", "Ga", "Ga", "Ga", "N", "N", "N", "N", "N", "N", "N", "Al", "Al", "Al", "Al", "Al", "Al", "Al", "N", "N", "N", "N", "N", "N", "N", "Ga", "Ga", "Ga", "Ga", "Ga", "Ga", "Ga", "N", "N", "N", "N", "N", "N", "N", "Al", "Al", "Al", "Al", "Al", "Al", "Al", "N", "N", "N", "N", "N", "N", "N", "Ga", "Ga", "Ga", "Ga", "Ga", "Ga", "Ga", "N", "N", "Al", "N", "N", "N", "N", "Al", "Al", "Al", "Al", "N", "Al", "Al", "N", "N", "Cu", "Cu", "Cu", "Cu", "Cu", "Cu", "Cu", "Cu", "Cu", "Cu", "Cu", "Cu", "Cu", "Cu", "Cu", "Cu", "Cu", "Cu", "Cu", "Cu", "Cu", "Cu", "Cu", "Cu", "Cu", "Cu", "Cu", "Cu", "Cu", "Cu", "Cu", "Cu", "Cu", "Cu", "Cu", "Cu", "Cu", "Cu", "Cu", "Cu", "Cu", "Cu", "Cu", "Cu", "Cu", "Cu", "Cu", "Cu", "Cu", "Cu", "Cu", "Cu", "Cu", "Cu", "Cu", "Cu", "Cu", "Cu", "Cu", "Cu"], "cartesian_positions_angstrom": [[-6.357, -0.857, -13.762], [-5.585, 1.438, -13.713], [-2.427, 4.158, -13.656], [-1.666, 0.044, -13.6], [-7.136, 3.255, -13.619], [-4.025, 6.017, -13.579], [-3.221, 1.84, -13.58], [-1.643, 6.42, -13.598], [-4.758, -2.623, -13.551], [-0.851, 2.314, -13.488], [-4.763, 3.712, -13.441], [-4.196, -0.322, -12.792], [-6.488, 0.347, -11.616], [-4.566, 2.033, -11.508], [-2.679, 5.451, -11.484], [-2.179, 3.028, -11.499], [-5.961, -1.992, -11.504], [-1.751, 7.811, -11.455], [-2.463, 0.593, -11.386], [-6.277, 4.011, -11.399], [-3.457, -2.06, -11.306], [-4.318, 4.235, -9.889], [-4.711, -0.365, -9.916], [-0.426, 1.767, -9.881], [-6.271, 1.902, -9.794], [-1.796, -1.043, -9.772], [-1.241, 4.425, -9.741], [-3.154, 1.962, -9.571], [-6.333, -3.65, -8.011], [-4.681, 4.511, -7.954], [-4.709, -0.881, -7.943], [-1.594, -0.934, -7.877], [-6.302, 1.845, -7.881], [-1.551, 4.542, -7.818], [-3.143, 1.816, -7.698], [-4.716, -2.704, -7.454], [-6.272, -0.015, -7.327], [-0.024, 0.007, -7.322], [-3.118, 5.414, -7.3], [-3.18, -0.007, -7.288], [-1.574, 2.745, -7.276], [-4.711, 2.728, -7.265], [-4.721, -2.732, -5.512], [-6.283, 0.013, -5.426], [-3.147, -0.016, -5.401], [-4.735, 2.736, -5.394], [-0.009, 0.003, -5.442], [-1.553, 2.723, -5.393], [-3.15, 5.446, -5.418], [-6.274, -3.628, -4.763], [-1.564, 4.545, -4.759], [-4.724, -0.923, -4.772], [-6.298, 1.816, -4.751], [-1.576, -0.91, -4.752], [-3.144, 1.814, -4.763], [-4.732, 4.554, -4.761], [-6.291, -3.632, -2.798], [-1.573, 4.54, -2.798], [-4.718, -0.908, -2.798], [-6.291, 1.816, -2.798], [-1.573, -0.908, -2.798], [-3.145, 1.816, -2.798], [-4.718, 4.54, -2.798], [-4.718, -2.724, -2.226], [-6.291, 0.0, -2.226], [-3.145, 0.0, -2.226], [-4.718, 2.724, -2.226], [0.0, 0.0, -2.226], [-1.573, 2.724, -2.226], [-3.145, 5.448, -2.226], [-4.718, -2.724, -0.334], [-6.291, 0.0, -0.334], [-3.145, 0.0, -0.334], [-4.718, 2.724, -0.334], [0.0, 0.0, -0.334], [-1.573, 2.724, -0.334], [-3.145, 5.448, -0.334], [-6.291, -3.632, 0.334], [-1.573, 4.54, 0.334], [-4.718, -0.908, 0.334], [-6.291, 1.816, 0.334], [-1.573, -0.908, 0.334], [-3.145, 1.816, 0.334], [-4.718, 4.54, 0.334], [-6.291, -3.632, 2.3], [-1.573, 4.54, 2.3], [-4.718, -0.908, 2.3], [-6.291, 1.816, 2.3], [-1.573, -0.908, 2.3], [-3.145, 1.816, 2.3], [-4.718, 4.54, 2.3], [-4.718, -2.724, 2.872], [-6.291, 0.0, 2.872], [-3.145, 0.0, 2.872], [-4.718, 2.724, 2.872], [0.0, 0.0, 2.872], [-1.573, 2.724, 2.872], [-3.145, 5.448, 2.872], [-4.728, -2.727, 4.776], [-6.298, 0.014, 4.788], [-3.141, -0.006, 4.77], [-4.73, 2.714, 4.786], [0.011, -0.001, 4.791], [-1.569, 2.719, 4.782], [-3.148, 5.459, 4.773], [-6.288, -3.642, 5.424], [-1.581, 4.542, 5.399], [-4.722, -0.905, 5.396], [-6.296, 1.819, 5.486], [-1.563, -0.896, 5.421], [-3.149, 1.81, 5.398], [-4.718, 4.538, 5.393], [-1.612, 4.522, 7.384], [-3.125, 1.794, 7.38], [-1.585, 2.721, 7.882], [-4.711, 4.546, 7.362], [-4.721, -0.905, 7.369], [-6.291, 1.817, 7.513], [-1.553, -0.881, 7.422], [-4.684, -2.716, 7.944], [-7.864, 2.726, 8.139], [-3.158, 5.474, 7.943], [-3.157, -0.012, 7.96], [-6.286, -3.63, 7.466], [-4.678, 2.736, 7.998], [-6.313, -0.039, 8.0], [-6.432, -0.471, 9.786], [-4.27, 2.897, 9.786], [-4.545, 4.969, 10.061], [-5.439, -3.713, 10.215], [-4.554, -1.309, 10.078], [-2.153, -0.899, 10.179], [-3.709, 1.076, 10.252], [-1.99, 5.486, 10.261], [-6.774, -1.87, 11.082], [-2.906, 3.355, 11.076], [-1.456, 7.721, 10.982], [-1.437, 1.335, 10.942], [-5.426, 2.928, 11.273], [-5.89, 0.549, 11.264], [-4.365, -2.771, 12.222], [-3.434, 5.866, 12.24], [-3.548, -0.358, 12.268], [-1.905, 4.136, 13.162], [-6.666, -3.198, 13.104], [-2.754, 1.86, 13.079], [-1.143, 6.363, 13.147], [-1.268, -0.081, 13.084], [-4.317, 3.834, 13.271], [-5.709, -0.954, 13.244], [-6.7, 3.21, 13.231], [-5.045, 1.412, 13.292], [-2.528, 0.426, 15.137], [-3.282, 4.606, 15.311], [-4.045, 2.305, 15.32], [-4.797, -0.039, 15.309], [-5.594, -2.294, 15.256], [-3.284, -1.838, 14.303], [-5.629, 4.134, 15.308], [-6.417, 1.82, 15.35], [-7.181, -0.45, 15.286], [-1.703, 2.734, 15.262], [-6.452, -4.553, 15.262], [-2.524, 6.797, 15.175], [-3.804, 0.907, 17.372], [-4.598, 4.997, 17.374], [-5.378, 2.73, 17.448], [-6.155, 0.445, 17.434], [-6.953, -1.83, 17.407], [-4.593, -1.386, 17.346], [-5.397, -3.652, 17.391], [-7.753, 2.255, 17.412], [-2.222, 5.454, 17.399], [-3.015, 3.192, 17.429], [-1.468, 1.348, 17.365], [-2.252, -0.926, 17.232], [-5.115, 1.358, 19.538], [-4.344, -2.743, 19.468], [-6.696, 3.169, 19.558], [-7.491, 0.906, 19.573], [-1.967, 4.08, 19.577], [-5.909, -0.914, 19.523], [-6.709, -3.2, 19.541], [-1.192, -0.021, 19.497], [-3.535, 5.9, 19.466], [-4.332, 3.646, 19.573], [-2.758, 1.821, 19.502], [-3.546, -0.464, 19.424]]}, "structure_relaxed_in_r2scan": {"lattice_angstrom": [[-1.573, 8.172, 0.0], [-6.291, -5.448, 0.0], [3.18, -1.02, 35.268]], "species": ["Cu", "Cu", "Cu", "Cu", "Cu", "Cu", "Cu", "Cu", "Cu", "Cu", "Cu", "Cu", "Cu", "Cu", "Cu", "Cu", "Cu", "Cu", "Cu", "Cu", "Cu", "Ga", "Cu", "Al", "Ga", "Ga", "Cu", "Cu", "N", "N", "N", "N", "N", "N", "N", "Al", "Al", "Al", "Al", "Al", "Al", "Al", "N", "N", "N", "N", "N", "N", "N", "Ga", "Ga", "Ga", "Ga", "Ga", "Ga", "Ga", "N", "N", "N", "N", "N", "N", "N", "Al", "Al", "Al", "Al", "Al", "Al", "Al", "N", "N", "N", "N", "N", "N", "N", "Ga", "Ga", "Ga", "Ga", "Ga", "Ga", "Ga", "N", "N", "N", "N", "N", "N", "N", "Al", "Al", "Al", "Al", "Al", "Al", "Al", "N", "N", "N", "N", "N", "N", "N", "Ga", "Ga", "Ga", "Ga", "Ga", "Ga", "Ga", "N", "N", "Al", "N", "N", "N", "N", "Al", "Al", "Al", "Al", "N", "Al", "Al", "N", "N", "Cu", "Cu", "Cu", "Cu", "Cu", "Cu", "Cu", "Cu", "Cu", "Cu", "Cu", "Cu", "Cu", "Cu", "Cu", "Cu", "Cu", "Cu", "Cu", "Cu", "Cu", "Cu", "Cu", "Cu", "Cu", "Cu", "Cu", "Cu", "Cu", "Cu", "Cu", "Cu", "Cu", "Cu", "Cu", "Cu", "Cu", "Cu", "Cu", "Cu", "Cu", "Cu", "Cu", "Cu", "Cu", "Cu", "Cu", "Cu", "Cu", "Cu", "Cu", "Cu", "Cu", "Cu", "Cu", "Cu", "Cu", "Cu", "Cu", "Cu"], "cartesian_positions_angstrom": [[-6.377, -0.848, -13.731], [-5.597, 1.446, -13.711], [-2.447, 4.164, -13.652], [-1.667, 0.054, -13.614], [-7.146, 3.256, -13.603], [-4.032, 6.024, -13.59], [-3.23, 1.844, -13.6], [-1.658, 6.425, -13.581], [-4.764, -2.617, -13.549], [-0.863, 2.323, -13.526], [-4.778, 3.717, -13.452], [-4.183, -0.324, -12.844], [-6.494, 0.335, -11.584], [-4.552, 2.029, -11.525], [-2.697, 5.45, -11.481], [-2.152, 3.001, -11.516], [-5.951, -2.012, -11.492], [-1.745, 7.814, -11.42], [-2.47, 0.568, -11.395], [-6.25, 4.016, -11.391], [-3.454, -2.037, -11.313], [-4.319, 4.255, -9.872], [-4.682, -0.366, -9.898], [-0.416, 1.769, -9.863], [-6.214, 1.871, -9.779], [-1.819, -1.029, -9.754], [-1.268, 4.383, -9.739], [-3.152, 1.954, -9.582], [-6.33, -3.651, -8.0], [-4.68, 4.513, -7.936], [-4.709, -0.879, -7.93], [-1.592, -0.936, -7.862], [-6.299, 1.848, -7.866], [-1.55, 4.541, -7.814], [-3.142, 1.816, -7.696], [-4.715, -2.705, -7.452], [-6.274, -0.012, -7.33], [-0.021, 0.007, -7.321], [-3.117, 5.415, -7.296], [-3.177, -0.004, -7.285], [-1.573, 2.742, -7.28], [-4.708, 2.728, -7.264], [-4.721, -2.731, -5.502], [-6.281, 0.011, -5.422], [-3.146, -0.014, -5.394], [-4.729, 2.734, -5.386], [-0.008, 0.002, -5.434], [-1.553, 2.723, -5.39], [-3.147, 5.443, -5.408], [-6.274, -3.63, -4.767], [-1.562, 4.544, -4.764], [-4.723, -0.923, -4.776], [-6.297, 1.816, -4.757], [-1.574, -0.912, -4.756], [-3.141, 1.814, -4.766], [-4.732, 4.554, -4.766], [-6.291, -3.632, -2.798], [-1.573, 4.54, -2.798], [-4.718, -0.908, -2.798], [-6.291, 1.816, -2.798], [-1.573, -0.908, -2.798], [-3.145, 1.816, -2.798], [-4.718, 4.54, -2.798], [-4.718, -2.724, -2.226], [-6.291, 0.0, -2.226], [-3.145, 0.0, -2.226], [-4.718, 2.724, -2.226], [0.0, 0.0, -2.226], [-1.573, 2.724, -2.226], [-3.145, 5.448, -2.226], [-4.718, -2.724, -0.334], [-6.291, 0.0, -0.334], [-3.145, 0.0, -0.334], [-4.718, 2.724, -0.334], [0.0, 0.0, -0.334], [-1.573, 2.724, -0.334], [-3.145, 5.448, -0.334], [-6.291, -3.632, 0.334], [-1.573, 4.54, 0.334], [-4.718, -0.908, 0.334], [-6.291, 1.816, 0.334], [-1.573, -0.908, 0.334], [-3.145, 1.816, 0.334], [-4.718, 4.54, 0.334], [-6.291, -3.632, 2.3], [-1.573, 4.54, 2.3], [-4.718, -0.908, 2.3], [-6.291, 1.816, 2.3], [-1.573, -0.908, 2.3], [-3.145, 1.816, 2.3], [-4.718, 4.54, 2.3], [-4.718, -2.724, 2.872], [-6.291, 0.0, 2.872], [-3.145, 0.0, 2.872], [-4.718, 2.724, 2.872], [0.0, 0.0, 2.872], [-1.573, 2.724, 2.872], [-3.145, 5.448, 2.872], [-4.727, -2.726, 4.768], [-6.299, 0.013, 4.78], [-3.142, -0.007, 4.762], [-4.73, 2.714, 4.777], [0.009, 0.0, 4.782], [-1.568, 2.718, 4.773], [-3.148, 5.46, 4.762], [-6.286, -3.64, 5.432], [-1.586, 4.543, 5.404], [-4.722, -0.906, 5.407], [-6.299, 1.82, 5.485], [-1.566, -0.897, 5.433], [-3.15, 1.805, 5.401], [-4.717, 4.541, 5.4], [-1.618, 4.522, 7.368], [-3.132, 1.796, 7.362], [-1.592, 2.721, 7.869], [-4.714, 4.543, 7.348], [-4.725, -0.906, 7.362], [-6.299, 1.815, 7.494], [-1.557, -0.882, 7.408], [-4.679, -2.717, 7.96], [-7.872, 2.729, 8.133], [-3.165, 5.474, 7.972], [-3.161, -0.008, 7.984], [-6.292, -3.628, 7.45], [-4.683, 2.736, 7.987], [-6.319, -0.043, 7.988], [-6.468, -0.471, 9.768], [-4.272, 2.886, 9.769], [-4.556, 4.988, 10.136], [-5.452, -3.696, 10.239], [-4.585, -1.295, 10.142], [-2.177, -0.877, 10.228], [-3.731, 1.08, 10.278], [-2.007, 5.51, 10.295], [-6.82, -1.855, 11.051], [-2.937, 3.366, 11.072], [-1.472, 7.747, 10.979], [-1.465, 1.352, 10.951], [-5.435, 2.934, 11.252], [-5.928, 0.574, 11.232], [-4.392, -2.762, 12.264], [-3.459, 5.878, 12.27], [-3.569, -0.357, 12.305], [-1.932, 4.147, 13.165], [-6.702, -3.184, 13.096], [-2.783, 1.866, 13.08], [-1.166, 6.378, 13.129], [-1.291, -0.074, 13.097], [-4.337, 3.834, 13.262], [-5.748, -0.936, 13.22], [-6.719, 3.223, 13.219], [-5.079, 1.42, 13.286], [-2.53, 0.432, 15.148], [-3.294, 4.607, 15.318], [-4.057, 2.306, 15.312], [-4.808, -0.034, 15.299], [-5.609, -2.288, 15.239], [-3.288, -1.835, 14.333], [-5.639, 4.138, 15.322], [-6.426, 1.828, 15.345], [-7.188, -0.444, 15.269], [-1.714, 2.735, 15.264], [-6.461, -4.548, 15.254], [-2.528, 6.799, 15.189], [-3.787, 0.895, 17.374], [-4.577, 4.982, 17.402], [-5.358, 2.718, 17.456], [-6.136, 0.431, 17.432], [-6.936, -1.841, 17.399], [-4.574, -1.4, 17.344], [-5.383, -3.659, 17.401], [-7.734, 2.246, 17.405], [-2.203, 5.44, 17.413], [-3.001, 3.18, 17.43], [-1.452, 1.335, 17.372], [-2.23, -0.938, 17.259], [-5.066, 1.34, 19.548], [-4.296, -2.76, 19.492], [-6.647, 3.153, 19.552], [-7.443, 0.895, 19.577], [-1.92, 4.064, 19.577], [-5.862, -0.931, 19.53], [-6.662, -3.211, 19.547], [-1.142, -0.034, 19.51], [-3.49, 5.887, 19.497], [-4.279, 3.628, 19.6], [-2.712, 1.806, 19.506], [-3.496, -0.483, 19.44]]}}, {"contact_face": "(111)", "contact_strains_percent": [-6.0, -6.0], "area_angstrom2": 34.3, "formula": "Al17Cu49Ga13N29", "electron_barrier_eV": 1.38, "hole_barrier_eV": 2.81, "interface_energy_J_per_m2": 1.12, "rough_electron_barrier_at_the_opposite_face_eV": 2.55, "k_mesh": [6, 6, 1], "largest_force_eV_per_angstrom": 0.079, "relaxation_settled": true, "thickest_mixed_layer_angstrom": 0.3, "contact_atoms": 49, "contact_atoms_over_3.6_angstrom_from_the_semiconductors": 32, "structure_from_the_learned_potential": {"lattice_angstrom": [[6.291, 0.0, 0.0], [-3.145, 5.448, 0.0], [-3.552, 2.347, 36.05]], "species": ["Cu", "Cu", "Cu", "Cu", "Cu", "Cu", "Cu", "Cu", "Cu", "Cu", "Cu", "Cu", "Ga", "Al", "Cu", "Cu", "N", "N", "N", "N", "Al", "Al", "Al", "Al", "N", "N", "N", "N", "Ga", "Ga", "Ga", "Ga", "N", "N", "N", "N", "Al", "Al", "Al", "Al", "N", "N", "N", "N", "Ga", "Ga", "Ga", "Ga", "N", "N", "N", "N", "Al", "Al", "Al", "Al", "N", "N", "N", "N", "Ga", "Ga", "Ga", "Ga", "N", "Al", "N", "N", "Al", "Al", "N", "Al", "Cu", "N", "Cu", "Cu", "Cu", "Cu", "Cu", "Cu", "Cu", "Cu", "Cu", "Cu", "Cu", "Cu", "Cu", "Cu", "Cu", "Cu", "Cu", "Cu", "Cu", "Cu", "Cu", "Cu", "Cu", "Cu", "Cu", "Cu", "Cu", "Cu", "Cu", "Cu", "Cu", "Cu", "Cu", "Cu"], "cartesian_positions_angstrom": [[4.573, 1.571, -14.126], [2.768, 3.14, -14.326], [-1.058, 4.201, -13.561], [1.238, 4.53, -13.232], [0.212, 0.146, -13.892], [0.217, 2.227, -12.596], [2.591, 1.104, -12.722], [4.206, 2.993, -11.825], [4.796, 0.729, -11.591], [-0.162, 4.421, -11.183], [1.951, 3.099, -11.311], [0.786, 0.064, -11.45], [1.743, 4.77, -9.694], [-0.104, 2.058, -9.907], [3.271, 1.617, -9.867], [-2.024, 4.011, -9.636], [0.016, 1.841, -8.004], [1.595, 4.568, -7.831], [3.15, 1.784, -7.892], [-1.587, 4.511, -7.818], [1.607, 2.712, -7.344], [-0.034, 5.442, -7.326], [0.044, 0.026, -7.293], [4.703, 2.702, -7.309], [0.008, 0.01, -5.414], [-1.564, 2.713, -5.42], [3.148, -0.003, -5.42], [1.575, 2.721, -5.446], [1.578, 4.538, -4.764], [3.141, 1.81, -4.759], [-1.568, 4.539, -4.762], [0.015, 1.817, -4.743], [1.573, 4.54, -2.798], [3.145, 1.816, -2.798], [-1.573, 4.54, -2.798], [0.0, 1.816, -2.798], [0.0, 0.0, -2.226], [-1.573, 2.724, -2.226], [3.145, 0.0, -2.226], [1.573, 2.724, -2.226], [0.0, 0.0, -0.334], [-1.573, 2.724, -0.334], [3.145, 0.0, -0.334], [1.573, 2.724, -0.334], [1.573, 4.54, 0.334], [3.145, 1.816, 0.334], [-1.573, 4.54, 0.334], [0.0, 1.816, 0.334], [1.573, 4.54, 2.3], [3.145, 1.816, 2.3], [-1.573, 4.54, 2.3], [0.0, 1.816, 2.3], [0.0, 0.0, 2.872], [-1.573, 2.724, 2.872], [3.145, 0.0, 2.872], [1.573, 2.724, 2.872], [-0.012, 0.012, 4.786], [-1.576, 2.729, 4.781], [3.145, 0.004, 4.786], [1.577, 2.736, 4.793], [1.568, 4.546, 5.434], [3.143, 1.818, 5.424], [-1.578, 4.544, 5.398], [-0.01, 1.835, 5.421], [-1.584, 4.542, 7.351], [3.126, -0.028, 7.961], [-0.005, 1.834, 7.423], [1.576, 4.529, 7.464], [1.594, 2.712, 8.025], [0.013, 0.003, 7.951], [3.158, 1.811, 7.427], [-1.596, 2.753, 7.982], [2.498, 1.002, 10.151], [-1.511, 2.995, 9.813], [-2.402, 4.773, 10.322], [0.119, 1.693, 9.855], [4.853, 0.15, 11.06], [-0.061, 4.115, 10.428], [2.061, 3.191, 10.761], [4.23, 2.383, 11.51], [2.546, 0.231, 12.41], [-2.848, 4.708, 12.847], [0.49, 1.649, 12.185], [1.066, 4.004, 12.827], [-1.044, 3.166, 13.57], [4.744, 0.819, 13.688], [2.781, 2.405, 13.431], [1.323, 3.479, 15.154], [3.69, 4.194, 15.337], [5.111, 0.232, 16.186], [3.143, 1.846, 15.732], [-0.379, 5.141, 14.794], [0.781, 1.157, 14.525], [-0.807, 2.585, 15.935], [2.471, 5.258, 18.635], [-1.94, 6.146, 16.883], [-0.264, 2.159, 18.266], [4.184, 3.739, 17.895], [3.647, 1.355, 17.98], [1.877, 3.109, 17.451], [-0.012, 4.597, 17.145], [-2.771, 7.295, 20.548], [2.54, 2.853, 19.775], [0.468, 4.18, 19.508], [-1.386, 5.762, 19.28], [4.823, 3.33, 20.723], [3.095, 4.986, 21.048], [1.02, 6.449, 20.266]]}, "structure_relaxed_in_r2scan": {"lattice_angstrom": [[6.291, 0.0, 0.0], [-3.145, 5.448, 0.0], [-3.256, 2.58, 35.982]], "species": ["Cu", "Cu", "Cu", "Cu", "Cu", "Cu", "Cu", "Cu", "Cu", "Cu", "Cu", "Cu", "Ga", "Al", "Cu", "Cu", "N", "N", "N", "N", "Al", "Al", "Al", "Al", "N", "N", "N", "N", "Ga", "Ga", "Ga", "Ga", "N", "N", "N", "N", "Al", "Al", "Al", "Al", "N", "N", "N", "N", "Ga", "Ga", "Ga", "Ga", "N", "N", "N", "N", "Al", "Al", "Al", "Al", "N", "N", "N", "N", "Ga", "Ga", "Ga", "Ga", "N", "Al", "N", "N", "Al", "Al", "N", "Al", "Cu", "N", "Cu", "Cu", "Cu", "Cu", "Cu", "Cu", "Cu", "Cu", "Cu", "Cu", "Cu", "Cu", "Cu", "Cu", "Cu", "Cu", "Cu", "Cu", "Cu", "Cu", "Cu", "Cu", "Cu", "Cu", "Cu", "Cu", "Cu", "Cu", "Cu", "Cu", "Cu", "Cu", "Cu", "Cu"], "cartesian_positions_angstrom": [[4.7, 1.778, -14.131], [2.717, 3.213, -14.407], [-0.898, 4.158, -13.613], [1.518, 4.64, -12.607], [0.236, 0.067, -13.847], [0.719, 2.324, -13.211], [2.805, 0.989, -12.702], [3.663, 3.37, -12.072], [5.063, 1.423, -11.726], [-0.338, 3.991, -11.244], [1.663, 2.612, -11.049], [0.872, 0.269, -11.396], [1.687, 4.792, -9.919], [-0.167, 1.941, -9.671], [3.498, 1.629, -9.848], [-2.086, 4.052, -9.65], [0.002, 1.825, -7.852], [1.582, 4.556, -7.929], [3.154, 1.784, -7.888], [-1.603, 4.502, -7.819], [1.61, 2.723, -7.358], [-0.029, 5.428, -7.359], [0.009, -0.008, -7.297], [4.687, 2.708, -7.268], [-0.006, 0.002, -5.408], [-1.576, 2.709, -5.387], [3.142, -0.013, -5.437], [1.579, 2.727, -5.444], [1.566, 4.538, -4.766], [3.138, 1.8, -4.767], [-1.574, 4.535, -4.767], [0.009, 1.818, -4.762], [1.573, 4.54, -2.798], [3.145, 1.816, -2.798], [-1.573, 4.54, -2.798], [0.0, 1.816, -2.798], [0.0, 0.0, -2.226], [-1.573, 2.724, -2.226], [3.145, 0.0, -2.226], [1.573, 2.724, -2.226], [0.0, 0.0, -0.334], [-1.573, 2.724, -0.334], [3.145, 0.0, -0.334], [1.573, 2.724, -0.334], [1.573, 4.54, 0.334], [3.145, 1.816, 0.334], [-1.573, 4.54, 0.334], [0.0, 1.816, 0.334], [1.573, 4.54, 2.3], [3.145, 1.816, 2.3], [-1.573, 4.54, 2.3], [0.0, 1.816, 2.3], [0.0, 0.0, 2.872], [-1.573, 2.724, 2.872], [3.145, 0.0, 2.872], [1.573, 2.724, 2.872], [-0.021, 0.012, 4.769], [-1.589, 2.732, 4.774], [3.137, 0.013, 4.768], [1.56, 2.732, 4.776], [1.554, 4.548, 5.436], [3.128, 1.824, 5.442], [-1.586, 4.557, 5.409], [-0.014, 1.827, 5.426], [-1.604, 4.579, 7.353], [3.101, 0.017, 8.019], [-0.039, 1.844, 7.411], [1.54, 4.558, 7.416], [1.55, 2.748, 8.041], [-0.026, 0.012, 7.954], [3.11, 1.836, 7.422], [-1.628, 2.778, 7.973], [2.476, 0.931, 10.429], [-1.553, 2.97, 9.803], [-2.479, 4.738, 10.337], [0.127, 1.69, 9.911], [4.746, 0.118, 10.939], [-0.066, 4.095, 10.244], [2.058, 3.166, 10.734], [4.426, 2.536, 11.615], [2.11, -0.424, 12.45], [-3.134, 4.266, 13.396], [0.276, 1.168, 12.192], [0.758, 3.552, 12.723], [-1.227, 2.693, 13.981], [4.441, 0.437, 13.372], [2.541, 1.921, 13.028], [1.409, 3.352, 15.029], [3.802, 4.026, 15.961], [5.094, 0.186, 15.743], [3.208, 1.729, 15.409], [-0.506, 4.887, 14.8], [0.719, 1.017, 14.497], [-0.521, 2.484, 16.357], [2.558, 5.349, 18.095], [-1.81, 6.24, 16.823], [0.056, 2.177, 18.743], [4.533, 3.874, 18.382], [3.906, 1.584, 17.742], [1.968, 3.08, 17.4], [0.141, 4.725, 17.136], [-2.29, 7.556, 21.045], [2.711, 2.986, 19.74], [0.721, 4.423, 19.496], [-1.08, 6.128, 19.158], [5.124, 3.551, 20.806], [3.293, 5.261, 20.42], [1.304, 6.716, 20.107]]}}], "notes_on_the_results": {"known_limit": "This design's search didn't favour stoichiometric faces. ", "notes": ["the chemical potentials given are in the middle of the range that the two crystals allow; the search could add or remove atoms at those, as if from a reservoir, and the interface energy includes what that gained; had the two crystals been their only source, with pure elements left over, the same cells would give about 3.6 J/m², or less if those elements reacted in turn", "in cell 3 the thin contact has sheared, changed its structure or lost its order, as most atoms in its middle have left its crystal's sites, and the interface energy includes what that gained"]}, "run_times": ["structure search with the learned potential PET-MAD, 4 runs (107 to 199 atoms): 526 to 1,234 s each on 16 vCPUs (AMD EPYC, Intel Xeon).", "r²SCAN relaxation in our DFT code, 3 runs (108 to 199 atoms): 282 to 609 s each on 16 vCPUs (AMD EPYC).", "r²SCAN single point in our DFT code (199 atoms): 1,524 s on 16 vCPUs (AMD EPYC).", "r²SCAN single point in our DFT code, 2 runs (108 to 188 atoms): 211 to 491 s each on 16 vCPUs (AMD EPYC)."]}